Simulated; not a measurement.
{"material": "ZrNi₂Ga on InAs(001)", "family": "metallic compounds on III–V and II–VI semiconductors", "design": {"semiconductor": "InAs", "face": "(001)", "contact": "ZrNi2Ga"}, "name": "ZrNi₂Ga on InAs(001)", "semiconductor": "InAs", "semiconductor_face": "(001)", "contact": "ZrNi2Ga", "contact_structure": "relaxed from COD 1522464", "contact_space_group": "Fm-3m", "spin": "none, so any magnetic order is left out", "terminating_element": null, "segregated_element": null, "method": "Periodic cells of alternating semiconductor and contact, each with two interfaces and its own orientation of the contact, which takes the strain. The learned potential PET-MAD chose each cell's endings and arrangement. Our DFT code then relaxed all but the semiconductor's middle in r²SCAN (PAW, 480 eV). A barrier joins r²SCAN's Fermi level to the bulk's HSE06 band edges through the electrostatic potential in that middle, with spin–orbit coupling in the valence edge. It and the interface energy are means of the cell's two interfaces. The interface energy is against the bulk semiconductor and the strained contact, whose strain energy is the learned potential's, at the chemical potentials given, which are in the middle of any range that is left free, and against the pure element for any added atoms. That with no reservoir has each cell at the potentials that favour it least, of those that the two crystals allow. A relaxation has settled once its forces are under 0.12 eV/Å and the next step promises under 0.03 eV, or once they are under 0.35 eV/Å and two steps have gained under 0.03 eV.", "check_against_measurements": {"summary": "This method failed its comparison with measurements on such contacts. Against 47 published barriers of cleanly laid contacts on III–V crystals, nearly all pure metals and two on an antimony-covered face, it was 0.30 eV off (root mean square), and 0.19 eV too low on average. The difference between two contacts on one crystal was 0.22 eV off, which is worse than the 0.17 eV of predicting none, though the difference between two semiconductors under one metal did beat that. These compounds, the ordered alloys and interface energies are unchecked. So these values are this method's, and aren't known to be a real contact's.", "properties": {}}, "notes": ["arsenic's chemical potential is against its layers as r²SCAN relaxed them, which lie much further apart than in grey arsenic", "every interface is clean and at 0 K; the search lets the outer 3 to 4 Å of each crystal mix, which for a reactive metal can take up most or all of the contact, as that may be only 11 Å thick", "the search is short and can miss the lowest arrangement, and the barriers have no image lowering or band bending", "the k-mesh is shifted to leave out the zone's centre, so states at a band's very edge aren't sampled; a negative barrier means that the Fermi level lies in the band, and its size is rough", "VASP supplied the band edges' small steps from the k-mesh to the true extrema, and the spin–orbit shift"], "caution": "Some of these results are doubtful; see the notes after them.", "electron_barrier_eV": -0.6, "hole_barrier_eV": 0.84, "hse06_band_gap_eV": 0.25, "interface_energy_J_per_m2": 0.44, "interface_energy_with_no_reservoir_J_per_m2": 1.17, "values_are": "means over the cells", "cells_without_a_result": 0, "barrier_standard_error_eV": 0.1, "barrier_standard_error_is": "from the 0.14 eV by which such a contact's cells usually scatter", "chemical_potentials_against_the_elements_eV": {"In": -0.39, "As": -0.39, "Zr": -0.72, "Ni": -0.36, "Ga": -0.72}, "cells": [{"contact_face": "(100)", "contact_strains_percent": [0.7, 0.7], "area_angstrom2": 37.3, "formula": "As15Ga8In14Ni15Zr10", "electron_barrier_eV": -0.6, "hole_barrier_eV": 0.85, "interface_energy_J_per_m2": 0.37, "k_mesh": [4, 4, 1], "largest_force_eV_per_angstrom": 0.071, "relaxation_settled": true, "thickest_mixed_layer_angstrom": 0.1, "contact_atoms": 33, "contact_atoms_over_3.6_angstrom_from_the_semiconductors": 20, "structure_from_the_learned_potential": {"lattice_angstrom": [[4.319, 4.319, 0.0], [-4.319, 4.319, 0.0], [-1.021, -1.742, 35.16]], "species": ["Zr", "Zr", "Ga", "Ga", "Ni", "Ni", "Ni", "Ni", "Ga", "Ga", "Zr", "Zr", "As", "As", "In", "In", "As", "As", "In", "In", "As", "As", "In", "In", "As", "As", "In", "In", "As", "As", "In", "In", "As", "As", "In", "In", "As", "As", "In", "In", "Zr", "Zr", "As", "Ni", "Ni", "Ni", "Zr", "Zr", "Ga", "Ga", "Ni", "Ni", "Ni", "Ni", "Ga", "Ga", "Zr", "Zr", "Ni", "Ni", "Ni", "Ni"], "cartesian_positions_angstrom": [[0.806, 4.235, -15.05], [-3.523, 4.389, -15.022], [-1.392, 2.136, -14.885], [-1.302, 6.45, -14.941], [-1.332, 4.304, -13.549], [2.972, 4.301, -13.545], [0.674, 6.472, -13.37], [0.546, 2.156, -13.244], [0.752, 4.331, -12.195], [-3.571, 4.295, -12.185], [-1.54, 6.463, -11.819], [-1.555, 2.153, -11.759], [2.242, 4.291, -10.047], [-2.081, 4.327, -10.041], [0.144, 4.31, -8.397], [-4.179, 4.318, -8.394], [-0.002, 2.155, -6.892], [-0.001, 6.472, -6.899], [-2.16, 2.16, -5.344], [2.16, 2.16, -5.344], [-2.16, 4.319, -3.818], [2.16, 4.319, -3.818], [4.319, 4.319, -2.29], [0.0, 4.319, -2.29], [0.0, 2.16, -0.764], [0.0, 6.478, -0.764], [-2.16, 2.16, 0.764], [2.16, 2.16, 0.764], [-2.16, 4.319, 2.29], [2.16, 4.319, 2.29], [4.319, 4.319, 3.818], [0.0, 4.319, 3.818], [0.0, 2.16, 5.344], [0.0, 6.478, 5.344], [2.153, 6.469, 6.868], [-2.154, 6.471, 6.868], [1.825, 4.302, 8.442], [-1.831, 4.3, 8.442], [-0.003, 0.167, 9.079], [-0.002, 2.48, 11.076], [2.211, 4.58, 11.231], [-2.215, 4.575, 11.235], [0.001, 6.72, 11.302], [-2.206, 2.423, 12.705], [2.203, 2.428, 12.69], [0.006, 4.672, 12.734], [0.004, 2.333, 14.085], [-0.007, 6.952, 14.168], [-2.107, 4.637, 14.182], [2.108, 4.636, 14.189], [-2.123, 2.47, 15.643], [2.124, 2.558, 15.686], [-0.062, 0.362, 15.772], [0.013, 4.582, 15.534], [-0.059, 2.54, 17.133], [-0.069, 6.812, 17.137], [-2.145, 4.653, 17.142], [2.108, 4.678, 17.238], [-0.028, 4.781, 18.753], [0.097, 0.395, 18.534], [1.935, 2.462, 18.684], [-2.43, 2.522, 18.723]]}, "structure_relaxed_in_r2scan": {"lattice_angstrom": [[4.319, 4.319, 0.0], [-4.319, 4.319, 0.0], [-0.701, -1.781, 35.134]], "species": ["Zr", "Zr", "Ga", "Ga", "Ni", "Ni", "Ni", "Ni", "Ga", "Ga", "Zr", "Zr", "As", "As", "In", "In", "As", "As", "In", "In", "As", "As", "In", "In", "As", "As", "In", "In", "As", "As", "In", "In", "As", "As", "In", "In", "As", "As", "In", "In", "Zr", "Zr", "As", "Ni", "Ni", "Ni", "Zr", "Zr", "Ga", "Ga", "Ni", "Ni", "Ni", "Ni", "Ga", "Ga", "Zr", "Zr", "Ni", "Ni", "Ni", "Ni"], "cartesian_positions_angstrom": [[0.799, 4.307, -14.979], [-3.526, 4.312, -14.983], [-1.464, 2.147, -14.884], [-1.472, 6.466, -14.878], [-1.336, 4.308, -13.562], [2.989, 4.308, -13.561], [0.535, 6.468, -13.257], [0.499, 2.147, -13.251], [0.711, 4.306, -12.15], [-3.602, 4.309, -12.153], [-1.606, 6.47, -11.809], [-1.615, 2.15, -11.789], [2.317, 4.305, -10.038], [-1.999, 4.314, -10.038], [0.203, 4.313, -8.398], [-4.114, 4.314, -8.399], [0.011, 2.154, -6.875], [0.012, 6.474, -6.876], [-2.16, 2.16, -5.344], [2.16, 2.16, -5.344], [-2.16, 4.319, -3.818], [2.16, 4.319, -3.818], [4.319, 4.319, -2.29], [0.0, 4.319, -2.29], [0.0, 2.16, -0.764], [0.0, 6.478, -0.764], [-2.16, 2.16, 0.764], [2.16, 2.16, 0.764], [-2.16, 4.319, 2.29], [2.16, 4.319, 2.29], [4.319, 4.319, 3.818], [0.0, 4.319, 3.818], [0.0, 2.16, 5.344], [0.0, 6.478, 5.344], [2.152, 6.458, 6.88], [-2.152, 6.452, 6.88], [1.821, 4.291, 8.423], [-1.828, 4.29, 8.44], [-0.004, 0.201, 9.083], [-0.031, 2.464, 11.114], [2.183, 4.568, 11.215], [-2.196, 4.581, 11.236], [-0.033, 6.722, 11.313], [-2.263, 2.404, 12.663], [2.174, 2.447, 12.667], [0.022, 4.67, 12.709], [-0.02, 2.353, 14.102], [-0.036, 6.925, 14.188], [-2.134, 4.629, 14.172], [2.068, 4.631, 14.186], [-2.121, 2.477, 15.625], [2.092, 2.596, 15.705], [-0.217, 0.364, 15.786], [-0.062, 4.576, 15.556], [-0.038, 2.53, 17.164], [-0.042, 6.819, 17.151], [-2.253, 4.665, 17.155], [2.018, 4.696, 17.248], [-0.195, 4.686, 18.639], [-0.098, 0.378, 18.607], [2.292, 2.472, 18.745], [-2.014, 2.553, 18.774]]}}, {"contact_face": "(100)", "contact_strains_percent": [0.7, 0.7], "area_angstrom2": 93.3, "formula": "As46Ga24In40Ni41Zr26", "electron_barrier_eV": -0.59, "hole_barrier_eV": 0.84, "interface_energy_J_per_m2": 0.52, "rough_electron_barriers_at_the_semiconductors_upper_and_lower_faces_from_the_field_in_its_middle_eV": [-0.5, -0.68], "k_mesh": [4, 4, 1], "largest_force_eV_per_angstrom": 0.097, "relaxation_settled": true, "thickest_mixed_layer_angstrom": 2.8, "contact_atoms": 91, "contact_atoms_over_3.6_angstrom_from_the_semiconductors": 61, "structure_from_the_learned_potential": {"lattice_angstrom": [[4.319, 8.638, 0.0], [-8.638, 4.319, 0.0], [-4.517, -0.464, 40.272]], "species": ["Ga", "Zr", "Zr", "Ga", "Ga", "Zr", "Ga", "Zr", "Ga", "Zr", "Ni", "Ni", "Ni", "Ni", "Ni", "Ni", "Ni", "Ni", "Ni", "Ni", "Ga", "Ga", "Ga", "Ga", "As", "Zr", "Zr", "Zr", "Zr", "Zr", "Ni", "As", "As", "As", "As", "In", "In", "Zr", "In", "In", "In", "As", "As", "As", "As", "As", "In", "In", "In", "In", "In", "As", "As", "As", "As", "As", "In", "In", "In", "In", "In", "As", "As", "As", "As", "As", "In", "In", "In", "In", "In", "As", "As", "As", "As", "As", "In", "In", "In", "In", "In", "As", "As", "As", "As", "As", "In", "In", "In", "In", "In", "As", "As", "As", "As", "As", "In", "In", "In", "In", "In", "As", "As", "As", "As", "As", "In", "In", "In", "In", "In", "As", "As", "As", "As", "As", "As", "Zr", "Zr", "Zr", "Zr", "Ga", "Ga", "Ga", "Ga", "Ga", "Zr", "Ni", "Ni", "Ni", "Ni", "Ni", "Ni", "Ni", "Ni", "Ni", "Ni", "Zr", "Zr", "Zr", "Zr", "Ga", "Ga", "Ga", "Ga", "Zr", "Ga", "Ni", "Ni", "Ni", "Ni", "Ni", "Ni", "Ni", "Ni", "Ni", "Ni", "Ga", "Ga", "Ga", "Ga", "Ga", "Zr", "Zr", "Zr", "Zr", "Zr", "Ni", "Ni", "Ni", "Ni", "Ni", "Ni", "Ni", "Ni", "Ni", "Ni"], "cartesian_positions_angstrom": [[-1.439, 8.04, -17.727], [-1.038, 10.957, -17.753], [0.523, 1.351, -17.732], [1.053, 4.517, -17.507], [-2.405, 1.874, -17.518], [1.528, 7.46, -17.583], [-4.055, 11.249, -17.426], [-1.888, 5.216, -17.456], [-4.995, 5.308, -17.483], [-4.511, 8.236, -17.367], [-6.529, 6.943, -16.305], [-3.548, 3.567, -16.179], [-0.652, 3.297, -16.18], [-2.565, 9.677, -16.073], [2.729, 5.817, -16.033], [0.115, 9.041, -16.061], [3.399, 8.575, -16.018], [-6.712, 3.945, -16.007], [-2.552, 7.123, -15.756], [-0.128, 6.212, -15.519], [-0.886, 10.942, -14.936], [-8.003, 5.714, -14.869], [-1.982, 4.828, -14.668], [1.651, 7.574, -14.63], [-4.264, 8.659, -14.553], [-4.708, 6.027, -14.59], [-2.243, 1.834, -14.453], [1.293, 4.252, -14.371], [-4.091, 11.276, -14.209], [-1.33, 8.308, -13.872], [-3.882, 3.772, -13.584], [-6.305, 4.168, -13.528], [-0.022, 6.19, -12.969], [-0.126, 2.511, -12.736], [0.053, 10.313, -12.514], [-2.892, 5.84, -12.053], [2.552, 6.769, -11.857], [-4.298, 8.561, -11.799], [-6.326, 6.363, -11.594], [-2.477, 10.89, -11.407], [-2.113, 2.11, -10.98], [-6.362, 8.785, -10.107], [-2.27, 8.388, -10.118], [-2.157, 4.446, -9.9], [-6.47, 4.354, -9.864], [2.171, 8.439, -9.836], [-0.1, 8.597, -8.464], [0.073, 4.374, -8.459], [-4.309, 8.629, -8.355], [-4.311, 4.308, -8.35], [-4.294, 12.952, -8.324], [-0.016, 10.744, -6.919], [-4.325, 6.468, -6.864], [-4.306, 10.786, -6.857], [0.012, 2.214, -6.919], [0.0, 6.484, -6.903], [2.16, 6.478, -5.344], [-2.16, 2.16, -5.344], [-2.16, 6.478, -5.344], [-2.16, 10.797, -5.344], [-6.478, 6.478, -5.344], [2.16, 8.638, -3.818], [-2.16, 4.319, -3.818], [-2.16, 8.638, -3.818], [-6.478, 4.319, -3.818], [2.16, 4.319, -3.818], [-4.319, 8.638, -2.29], [0.0, 0.0, -2.29], [0.0, 4.319, -2.29], [0.0, 8.638, -2.29], [-4.319, 4.319, -2.29], [-4.319, 10.797, -0.764], [0.0, 2.16, -0.764], [0.0, 6.478, -0.764], [-4.319, 2.16, -0.764], [-4.319, 6.478, -0.764], [-2.16, 6.478, 0.764], [-2.16, 10.797, 0.764], [-6.478, 6.478, 0.764], [2.16, 6.478, 0.764], [-2.16, 2.16, 0.764], [-2.16, 8.638, 2.29], [-6.478, 4.319, 2.29], [2.16, 4.319, 2.29], [2.16, 8.638, 2.29], [-2.16, 4.319, 2.29], [0.0, 4.319, 3.818], [0.0, 8.638, 3.818], [-4.319, 4.319, 3.818], [-4.319, 8.638, 3.818], [4.319, 8.638, 3.818], [0.0, 6.478, 5.344], [-4.319, 2.16, 5.344], [-4.319, 6.478, 5.344], [-4.319, 10.797, 5.344], [0.0, 2.16, 5.344], [-6.49, 6.522, 6.861], [2.158, 6.495, 6.855], [-2.159, 2.159, 6.813], [-2.156, 6.476, 6.849], [-2.152, 10.761, 6.865], [-2.219, 4.285, 8.372], [2.228, 8.683, 8.386], [2.073, 4.364, 8.432], [-6.494, 4.325, 8.39], [-2.07, 8.594, 8.439], [-4.318, 8.631, 9.812], [-0.14, 4.258, 9.957], [-4.359, 4.339, 9.898], [0.14, 8.752, 9.96], [-4.286, 12.951, 9.951], [-4.343, 10.722, 11.451], [-4.321, 6.525, 11.469], [-0.536, 10.803, 11.522], [0.52, 2.221, 11.525], [-1.444, 5.217, 12.251], [1.446, 7.862, 12.272], [-3.779, 3.968, 13.256], [-6.061, 7.047, 13.382], [-2.587, 10.332, 13.391], [-0.599, 0.52, 13.317], [3.047, 6.072, 13.704], [-3.062, 7.014, 13.727], [-0.399, 3.441, 13.771], [0.388, 9.664, 13.774], [-6.507, 4.375, 14.091], [-0.01, 6.532, 14.079], [1.591, 4.451, 14.862], [-1.592, 8.608, 14.899], [-2.161, 2.232, 15.024], [-4.324, 8.703, 15.072], [-2.162, 4.933, 14.859], [2.104, 8.142, 14.882], [-3.989, 11.774, 15.231], [-4.702, 5.576, 15.261], [-5.224, 2.644, 15.319], [0.939, 1.862, 15.346], [-2.864, 6.967, 16.578], [2.753, 6.062, 16.544], [-0.447, 3.759, 16.582], [0.448, 9.385, 16.586], [-2.676, 10.038, 16.615], [-5.923, 7.376, 16.638], [-0.858, 0.616, 16.605], [-3.453, 3.897, 16.664], [-6.515, 4.375, 16.954], [-0.062, 6.598, 16.96], [1.743, 7.798, 18.326], [-4.993, 2.459, 18.004], [0.749, 2.088, 18.072], [-1.752, 5.289, 18.395], [-4.238, 8.735, 18.081], [1.08, 4.927, 18.424], [-1.394, 8.434, 18.32], [-4.234, 11.572, 17.89], [-2.145, 2.241, 18.059], [-4.544, 5.796, 18.157], [-0.527, 3.535, 19.717], [-3.005, 7.049, 19.658], [2.997, 6.096, 19.634], [0.476, 9.612, 19.643], [-6.424, 4.577, 19.798], [-0.723, 0.501, 19.589], [-3.516, 3.881, 19.712], [-6.05, 7.486, 19.62], [-0.053, 6.698, 19.911], [-2.658, 10.324, 19.624], [-2.056, 2.186, 21.227], [-4.628, 5.773, 21.055], [1.109, 4.761, 21.243], [-1.554, 8.562, 21.049], [-3.719, 12.045, 21.406], [1.932, 8.018, 21.093], [-5.353, 2.881, 21.376], [0.797, 1.945, 21.159], [-1.721, 5.094, 21.307], [-4.206, 8.728, 21.101]]}, "structure_relaxed_in_r2scan": {"lattice_angstrom": [[4.319, 8.638, 0.0], [-8.638, 4.319, 0.0], [-4.483, -0.503, 40.243]], "species": ["Ga", "Zr", "Zr", "Ga", "Ga", "Zr", "Ga", "Zr", "Ga", "Zr", "Ni", "Ni", "Ni", "Ni", "Ni", "Ni", "Ni", "Ni", "Ni", "Ni", "Ga", "Ga", "Ga", "Ga", "As", "Zr", "Zr", "Zr", "Zr", "Zr", "Ni", "As", "As", "As", "As", "In", "In", "Zr", "In", "In", "In", "As", "As", "As", "As", "As", "In", "In", "In", "In", "In", "As", "As", "As", "As", "As", "In", "In", "In", "In", "In", "As", "As", "As", "As", "As", "In", "In", "In", "In", "In", "As", "As", "As", "As", "As", "In", "In", "In", "In", "In", "As", "As", "As", "As", "As", "In", "In", "In", "In", "In", "As", "As", "As", "As", "As", "In", "In", "In", "In", "In", "As", "As", "As", "As", "As", "In", "In", "In", "In", "In", "As", "As", "As", "As", "As", "As", "Zr", "Zr", "Zr", "Zr", "Ga", "Ga", "Ga", "Ga", "Ga", "Zr", "Ni", "Ni", "Ni", "Ni", "Ni", "Ni", "Ni", "Ni", "Ni", "Ni", "Zr", "Zr", "Zr", "Zr", "Ga", "Ga", "Ga", "Ga", "Zr", "Ga", "Ni", "Ni", "Ni", "Ni", "Ni", "Ni", "Ni", "Ni", "Ni", "Ni", "Ga", "Ga", "Ga", "Ga", "Ga", "Zr", "Zr", "Zr", "Zr", "Zr", "Ni", "Ni", "Ni", "Ni", "Ni", "Ni", "Ni", "Ni", "Ni", "Ni"], "cartesian_positions_angstrom": [[-1.46, 8.031, -17.704], [-1.035, 10.969, -17.722], [0.503, 1.359, -17.674], [1.036, 4.52, -17.515], [-2.423, 1.876, -17.501], [1.55, 7.455, -17.604], [-4.035, 11.26, -17.413], [-1.878, 5.184, -17.472], [-4.98, 5.345, -17.469], [-4.499, 8.253, -17.384], [-6.534, 6.971, -16.264], [-3.592, 3.578, -16.197], [-0.651, 3.314, -16.164], [-2.572, 9.656, -16.046], [2.717, 5.791, -16.016], [0.114, 9.044, -16.079], [3.411, 8.562, -15.984], [-6.698, 3.952, -16.03], [-2.622, 7.098, -15.748], [-0.171, 6.335, -15.575], [-0.886, 10.948, -14.917], [-7.995, 5.7, -14.833], [-1.982, 4.843, -14.683], [1.647, 7.587, -14.649], [-4.326, 8.684, -14.556], [-4.721, 6.013, -14.563], [-2.206, 1.873, -14.455], [1.223, 4.271, -14.411], [-4.101, 11.284, -14.167], [-1.413, 8.305, -13.88], [-3.84, 3.77, -13.572], [-6.301, 4.176, -13.526], [-0.059, 6.186, -12.973], [-0.093, 2.507, -12.712], [0.084, 10.23, -12.546], [-2.866, 5.8, -12.104], [2.494, 6.791, -11.913], [-4.261, 8.56, -11.773], [-6.314, 6.359, -11.62], [-2.388, 10.849, -11.453], [-2.114, 2.123, -11.019], [-6.358, 8.781, -10.065], [-2.267, 8.396, -10.019], [-2.166, 4.455, -9.895], [-6.452, 4.334, -9.88], [2.182, 8.448, -9.848], [-0.069, 8.596, -8.468], [0.066, 4.364, -8.478], [-4.317, 8.634, -8.354], [-4.308, 4.305, -8.356], [-4.282, 12.953, -8.354], [-0.008, 10.746, -6.891], [-4.328, 6.473, -6.844], [-4.308, 10.79, -6.843], [0.009, 2.206, -6.901], [0.003, 6.475, -6.883], [2.16, 6.478, -5.344], [-2.16, 2.16, -5.344], [-2.16, 6.478, -5.344], [-2.16, 10.797, -5.344], [-6.478, 6.478, -5.344], [2.16, 8.638, -3.818], [-2.16, 4.319, -3.818], [-2.16, 8.638, -3.818], [-6.478, 4.319, -3.818], [2.16, 4.319, -3.818], [-4.319, 8.638, -2.29], [0.0, 0.0, -2.29], [0.0, 4.319, -2.29], [0.0, 8.638, -2.29], [-4.319, 4.319, -2.29], [-4.319, 10.797, -0.764], [0.0, 2.16, -0.764], [0.0, 6.478, -0.764], [-4.319, 2.16, -0.764], [-4.319, 6.478, -0.764], [-2.16, 6.478, 0.764], [-2.16, 10.797, 0.764], [-6.478, 6.478, 0.764], [2.16, 6.478, 0.764], [-2.16, 2.16, 0.764], [-2.16, 8.638, 2.29], [-6.478, 4.319, 2.29], [2.16, 4.319, 2.29], [2.16, 8.638, 2.29], [-2.16, 4.319, 2.29], [0.0, 4.319, 3.818], [0.0, 8.638, 3.818], [-4.319, 4.319, 3.818], [-4.319, 8.638, 3.818], [4.319, 8.638, 3.818], [0.0, 6.478, 5.344], [-4.319, 2.16, 5.344], [-4.319, 6.478, 5.344], [-4.319, 10.797, 5.344], [0.0, 2.16, 5.344], [-6.491, 6.511, 6.894], [2.163, 6.49, 6.882], [-2.159, 2.155, 6.841], [-2.161, 6.47, 6.876], [-2.149, 10.766, 6.897], [-2.23, 4.284, 8.365], [2.239, 8.675, 8.381], [2.082, 4.361, 8.436], [-6.495, 4.321, 8.401], [-2.07, 8.592, 8.441], [-4.312, 8.629, 9.848], [-0.145, 4.31, 9.982], [-4.357, 4.31, 9.951], [0.151, 8.702, 9.992], [-4.287, 12.966, 10.007], [-4.335, 10.711, 11.461], [-4.323, 6.532, 11.475], [-0.516, 10.77, 11.531], [0.492, 2.242, 11.523], [-1.439, 5.268, 12.227], [1.447, 7.837, 12.285], [-3.788, 3.952, 13.271], [-6.074, 6.987, 13.392], [-2.578, 10.375, 13.423], [-0.583, 0.548, 13.346], [3.014, 6.065, 13.686], [-3.038, 7.014, 13.735], [-0.434, 3.487, 13.748], [0.392, 9.631, 13.778], [-6.513, 4.373, 14.043], [-0.013, 6.516, 14.093], [1.594, 4.432, 14.816], [-1.587, 8.616, 14.908], [-2.164, 2.242, 15.008], [-4.317, 8.712, 15.073], [-2.189, 4.931, 14.904], [2.102, 8.156, 14.912], [-4.029, 11.779, 15.237], [-4.686, 5.517, 15.283], [-5.175, 2.676, 15.324], [0.886, 1.867, 15.325], [-2.9, 6.982, 16.585], [2.738, 6.025, 16.526], [-0.43, 3.757, 16.574], [0.437, 9.452, 16.607], [-2.646, 10.065, 16.617], [-5.944, 7.357, 16.613], [-0.889, 0.626, 16.636], [-3.438, 3.898, 16.727], [-6.552, 4.382, 16.875], [-0.081, 6.643, 16.954], [1.734, 7.818, 18.279], [-5.026, 2.554, 18.109], [0.747, 2.063, 18.054], [-1.728, 5.283, 18.342], [-4.26, 8.769, 18.029], [1.052, 4.965, 18.411], [-1.37, 8.479, 18.306], [-4.268, 11.579, 17.874], [-2.14, 2.261, 18.109], [-4.567, 5.716, 18.154], [-0.479, 3.516, 19.718], [-3.002, 7.05, 19.62], [2.955, 6.117, 19.633], [0.468, 9.629, 19.669], [-6.405, 4.523, 19.728], [-0.725, 0.506, 19.599], [-3.436, 3.93, 19.751], [-6.033, 7.5, 19.55], [-0.084, 6.708, 19.898], [-2.746, 10.285, 19.606], [-2.056, 2.155, 21.248], [-4.688, 5.828, 21.025], [1.177, 4.77, 21.216], [-1.545, 8.608, 21.024], [-3.708, 12.036, 21.381], [1.92, 7.988, 21.142], [-5.327, 2.761, 21.271], [0.922, 1.924, 21.136], [-1.642, 5.07, 21.341], [-4.227, 8.636, 21.149]]}}], "notes_on_the_results": {"notes": ["in cell 2 the two interfaces together are rich in the semiconductor's anions, as the search could choose among a face's endings and add atoms; a real contact with fewer to draw on could have another barrier", "at electron barriers under 0.11 eV the Fermi level is inside r²SCAN's own conduction band, whose electrons may hold the barrier up", "in 1 of its 2 cells the two crystals have mixed, so the interface isn't abrupt: the barrier there is that of the mixed layer found, and not of the contact's own crystal and face, and the interface energy includes the heat of that reaction, as far as this thin cell and short search let it go", "the search could add or remove atoms at the chemical potentials given, as if from a reservoir, and the interface energy includes what that gained; had the two crystals been their only source, with pure elements left over, the same cells would give 1.17 J/m², or less if those elements reacted in turn"]}, "run_times": ["structure search with the learned potential PET-MAD, 2 runs (62 to 177 atoms): 384 to 1,089 s each on 16 vCPUs (AMD EPYC).", "r²SCAN relaxation in our DFT code (62 atoms): 108 s on 16 vCPUs (Intel Xeon).", "r²SCAN single point in our DFT code (62 atoms): 205 s on 16 vCPUs (Intel Xeon).", "r²SCAN relaxation in our DFT code (177 atoms): 314 s on 60 vCPUs (AMD EPYC).", "r²SCAN single point in our DFT code (177 atoms): 300 s on 60 vCPUs (AMD EPYC)."]}